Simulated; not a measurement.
{"formula": "SrAgRu2O8", "space_group": "C2/m", "property": "electric field gradients and quadrupole couplings", "method": {"name": "r²SCAN", "program": "dft", "known_error": "In our tests on 74 crystals, none a known magnet or with a U, 83 quadrupole couplings lay typically 10% from the measured ones, but small ones can be far off, and in four salts with nearly degenerate d orbitals Fe's Mössbauer splittings were mostly 1.6 to 3 times too large."}, "notes": ["The gradients are for atoms at rest. Vzz is the tensor's principal value of largest size. A coupling is the size of eQVzz/h, for the isotope's tabulated quadrupole moment Q (Stone, IAEA, INDC(NDS)-0833, 2021). A site's number counts its element's sites in the structure's order.", "The gradients are those of the magnetic state, whose order, uneven filling of the orbitals or slight distortion can give a site a gradient or an asymmetry that the structure's symmetry forbids. Where it makes a site's atoms differ, the largest is given. An NQR line leaves out the hyperfine field of that order, which would split it.", "The remaining notes are on the crystal's structure and ground state.", "Without a U, r²SCAN can turn an insulating oxide or halide with moments into a metal.", "r²SCAN can give a metal moments that are too large, or that the real one lacks, and can choose the wrong order."], "caution": "Some of these results are doubtful; see the notes after them.", "structure": {"cell": {"a": 8.537, "b": 6.08, "c": 7.619, "beta": 93.55}, "sites": [["Ag", "2a", 0, 0, 0], ["Sr", "2c", 0, 0, 0.5], ["Ru", "4i", 0.3823, 0, 0.2357], ["O", "4i", 0.2587, 0, 0.0457], ["O", "4i", 0.2841, 0, 0.4315], ["O", "8j", 0.0068, 0.2552, 0.7625]], "relaxed_in": "r²SCAN", "starting_structure": "a calculated one from the Alexandria database"}, "values": {"sites": {"Ag": {"Vzz_1e21_V_per_m2": -2.57, "asymmetry": 0.3}, "Sr": {"Vzz_1e21_V_per_m2": -7.65, "asymmetry": 0.21, "isotope": "87Sr", "quadrupole_coupling_size_MHz": 56.4, "highest_NQR_line_MHz": 9.37}, "Ru": {"Vzz_1e21_V_per_m2": 1.67, "asymmetry": 0.35, "isotope": "101Ru", "quadrupole_coupling_size_MHz": 18.6, "highest_NQR_line_MHz": 5.46}, "O1": {"Vzz_1e21_V_per_m2": 8.51, "asymmetry": 0.29, "Vzz_axis": "towards a neighbouring Ru", "isotope": "17O", "quadrupole_coupling_size_MHz": 5.27, "highest_NQR_line_MHz": 1.56}, "O2": {"Vzz_1e21_V_per_m2": 8.55, "asymmetry": 0.36, "Vzz_axis": "towards a neighbouring Ru", "isotope": "17O", "quadrupole_coupling_size_MHz": 5.29, "highest_NQR_line_MHz": 1.55}, "O3": {"Vzz_1e21_V_per_m2": 8.64, "asymmetry": 0.32, "Vzz_axis": "towards a neighbouring Ru", "isotope": "17O", "quadrupole_coupling_size_MHz": 5.35, "highest_NQR_line_MHz": 1.57}}}, "ground_state": {"method": "r²SCAN", "program": "dft", "energy_above_hull_meV_per_atom": 103, "magnetic_order": "ferromagnetic"}, "notes_on_the_results": {"notes": ["By Löwdin's projections, O1's p orbital along the axis of Vzz holds 1.42 electrons, and the two across it 1.66 each on average; O2's p orbital along the axis of Vzz holds 1.42 electrons, and the two across it 1.67 each on average; O3's p orbital along the axis of Vzz holds 1.43 electrons, and the two across it 1.68 each on average. These counts move charge from anions to cations, so they compare only between sites with like neighbours, and to about 0.03 electron. In our tests such counts followed large changes of a gradient, but not always those of about 10%.", "At Ag, Sr and Ru, a coarser mesh of k-points may change the gradient by up to a quarter, or by 0.04 × 10²¹ V/m² where it is small.", "The remaining notes are on the crystal's structure and ground state.", "The ground state leaves out spin–orbit coupling, which is strong on Ru, and can change or remove the moments, and with them the order and any gap."]}, "run_times": {"this_property": ["r²SCAN single point with electric field gradients, 2 runs (12 atoms, spin-polarised): 36 s (480 k-points) and 71 s (1,008 k-points) on 16 vCPUs (AMD EPYC).", "r²SCAN single point (12 atoms, 512 k-points, spin-polarised): 52 s on 16 vCPUs (AMD EPYC).", "Together these used 42 vCPU-minutes."]}}